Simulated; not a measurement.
{"formula": "LaMnCuGe2", "space_group": "I-4m2", "property": "surface energy and work function", "of": {"face": "(0 0 1)", "terminations": ["La, with Ge at 1.29 Å beneath it as cut", "Ge, with MnCu at 1.35 Å beneath it as cut"]}, "method": {"name": "r²SCAN on a slab", "program": "dft", "known_error": "In our r²SCAN tests on four faces of Fe and Ni, work functions were 0.25 to 1.0 eV too low, and Fe's mean surface energy matched measurement; other magnets' are untested."}, "notes": ["The slab was started in the crystal's magnetic order, and no other was tried at the face.", "The surface stress is rough: in our test on one face of a metal, it went from 0.8 to 1.9 N/m with the mesh and the thickness.", "The moments are sizes, for each element's outermost atoms, however deep those lie. Each is within a sphere whose radius is about 0.4 of its atom's shortest bond, so a change in that bond at the face changes the value by that alone.", "The cut breaks 22.3 La–Ge (3.26 Å), 11.2 La–Cu (3.39 Å), 11.2 La–Mn (3.39 Å) and 5.6 Ge–Ge (2.58 Å) bonds per nm², for the two new faces together.", "The slab's two sides differ, so its energy and stress are their means, and any pair of numbers is in the order of the terminations.", "The slab is bare and stoichiometric. A learned potential (PET-OMat) chose its cut and starting positions, from which r²SCAN relaxed it, with its middle held. A reconstruction may have been missed, and no other thickness was tried.", "The remaining notes are on the crystal's structure and ground state.", "r²SCAN can give a metal moments that are too large, or that the real one lacks, and can choose the wrong order."], "values": {"mean_surface_energy_J_per_m2": 1.39, "work_function_eV": [2.31, 4.81], "mean_tensile_surface_stress_averaged_over_directions_N_per_m": 0.3, "outer_atoms_move_out_from_slab_middle_A": [{"La": -0.28}, {"Ge": -0.22}], "moment_within_spheres_of_topmost_atoms_μB": [{"Mn": 3.73}, {"Mn": 3.43}], "their_moment_within_spheres_in_the_crystal_μB": [{"Mn": 3.72}, {"Mn": 3.72}]}, "structure": {"cell": {"a": 4.232, "c": 10.58}, "sites": [["La", "2a", 0, 0, 0], ["Mn", "2c", 0, 0.5, 0.25], ["Cu", "2d", 0, 0.5, 0.75], ["Ge", "4e", 0, 0, 0.378]], "relaxed_in": "r²SCAN", "starting_structure": "a calculated one from the Materials Project", "slab": {"atoms": 10, "thickness_A": 10.6, "surface_cell": {"a": 4.23, "b": 4.23, "gamma": 90.0}}}, "ground_state": {"method": "r²SCAN", "program": "dft", "energy_above_hull_meV_per_atom": 20, "magnetic_order": "ferromagnetic"}, "notes_on_the_results": {"notes": ["Another cut of this face gives 1.24 J/m², as the mean of its two sides.", "Another cut of this face gives 1.27 J/m²."]}, "run_times": {"this_property": ["The learned potential PET-OMat, first guess at the structure, which DFT may not use (5 atoms): 10 s on 4 vCPUs (AMD EPYC).", "The learned potential PET-OMat, screening and relaxations of candidate slabs, 3 runs (at most 96 atoms): from 26 s (1 face) to 2.9 min (13 faces) on 16 vCPUs (AMD EPYC), summing to 4.0 min.", "r²SCAN relaxation in a fixed cell, 6 runs (spin-polarised, cell with vacuum): from 37 s (10 atoms, 81 k-points, 4 steps) to 8.3 min (30 atoms, 36 k-points, 6 steps) on 16 vCPUs, summing to 14 min.", "r²SCAN single point, 12 runs (spin-polarised): from 18 s (5 atoms, 13×13×13 k-mesh) to 2.7 min (15 atoms, 169 k-points, cell with vacuum) on 16 vCPUs, summing to 19 min.", "Together these used 9.9 vCPU-hours.", "These runs were for 6 cuts of its faces together."]}}